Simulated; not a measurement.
{"series": "Core levels after adsorption of the methylaluminium chlorides on bare GaN(10-10)", "what_changes": "the number of Cl", "about": "These values are gathered from the members' own records, and the series may have further members that aren't given here. A pair of members is compared in the methods that have both. The methods disagree on it if two put it in opposite orders, each by more than any stated margin, and it's otherwise too close to tell if one is within that margin. Signs are counted likewise. A percentage is null where the mean size is within the margin. Agreement between methods doesn't show that they're right.", "quantities": [{"quantity": "Al 2p3/2 binding energy from the clean face's vacuum level, in eV", "methods_and_checks": ["Plane-wave PAW DFT in VASP 6.6.1, as the difference of total energies with and without a core hole, corrected on a surface for the hole's periodic images. Each functional takes the same structure, which r²SCAN+rVV10 in our DFT code relaxed, mostly from a learned potential's proposal. Each element's binding energies are tied to one measured line, so the functionals' agreement on their size shows little, and it's their changes between members that test them. The runs have a frozen core, and on our test molecules r²SCAN's 2p shifts of Al, Si, P and S were on average 6 to 7% larger than all-electron PySCF's, by up to 0.6 eV, and some metals' were off by as large a share or more. A small shift whose initial- and final-state parts nearly cancel can be off by a larger one. A member with unlike atoms of an element gives the sort that its note names. Unless the quantity names an element, that atom can be of another element from one member to the next, as the one that binds comes first. Outside metals each face has its own zero, its vacuum level, so a change of binding energy between faces includes that of their potentials, and spectra wouldn't show it as it stands. Members can differ in their site and coverage, and their own records have the known errors."], "members": [{"member": "AlMe3", "note": "2p3/2 of Al in AlMe3, bonded to 2 C, and to N of the surface; its own record has a doubt; its sort is unchecked against measurements", "r²SCAN": 78.54, "HSE06": 78.49, "PBEsol": 78.46}, {"member": "AlMe2Cl", "note": "2p3/2 of Al in AlMe2Cl, bonded to 2 C and Cl, and to N of the surface; its sort is unchecked against measurements", "r²SCAN": 77.92, "HSE06": 77.83, "PBEsol": 77.82}, {"member": "AlCl3", "note": "2p3/2 of Al in AlCl3, bonded to 3 Cl, and to 2 N and Ga of the surface; its sort is unchecked against measurements", "r²SCAN": 80.1, "HSE06": 80.02, "PBEsol": 79.85}], "agreement": {"margin": 0.1, "all methods": {"on_each_member's_sign": {"agree": 3, "disagree": 0}, "on_each_pair's_order": {"agree": 3, "disagree": 0}}, "HSE06 against r²SCAN": {"on_each_member's_sign": {"agree": 3, "disagree": 0}, "on_each_pair's_order": {"agree": 3, "disagree": 0}, "mean_difference": -0.0733, "mean_absolute_difference_as_percent_of_the_mean_size": 0.1, "mean_absolute_difference_in_changes_between_members_as_percent_of_their_mean_size": 1.8}, "PBEsol against r²SCAN": {"on_each_member's_sign": {"agree": 3, "disagree": 0}, "on_each_pair's_order": {"agree": 3, "disagree": 0}, "mean_difference": -0.143, "mean_absolute_difference_as_percent_of_the_mean_size": 0.2, "mean_absolute_difference_in_changes_between_members_as_percent_of_their_mean_size": 7.8}}}, {"quantity": "shift of the named atom's line from the free molecule's, in eV", "methods_and_checks": ["Plane-wave PAW DFT in VASP 6.6.1, as the difference of total energies with and without a core hole, corrected on a surface for the hole's periodic images. Each functional takes the same structure, which r²SCAN+rVV10 in our DFT code relaxed, mostly from a learned potential's proposal. Each element's binding energies are tied to one measured line, so the functionals' agreement on their size shows little, and it's their changes between members that test them. The runs have a frozen core, and on our test molecules r²SCAN's 2p shifts of Al, Si, P and S were on average 6 to 7% larger than all-electron PySCF's, by up to 0.6 eV, and some metals' were off by as large a share or more. A small shift whose initial- and final-state parts nearly cancel can be off by a larger one. A member with unlike atoms of an element gives the sort that its note names. Unless the quantity names an element, that atom can be of another element from one member to the next, as the one that binds comes first. Outside metals each face has its own zero, its vacuum level, so a change of binding energy between faces includes that of their potentials, and spectra wouldn't show it as it stands. Members can differ in their site and coverage, and their own records have the known errors."], "members": [{"member": "AlMe3", "note": "2p3/2 of Al in AlMe3, bonded to 2 C, and to N of the surface; counted from free AlMe3's Al bonded to 3 C; its own record has a doubt; its sort is unchecked against measurements", "r²SCAN": -0.8, "HSE06": -0.81, "PBEsol": -0.86}, {"member": "AlMe2Cl", "note": "2p3/2 of Al in AlMe2Cl, bonded to 2 C and Cl, and to N of the surface; counted from free AlMe2Cl's Al bonded to 2 C and Cl; its sort is unchecked against measurements", "r²SCAN": -2.54, "HSE06": -2.6, "PBEsol": -2.55}, {"member": "AlCl3", "note": "2p3/2 of Al in AlCl3, bonded to 3 Cl, and to 2 N and Ga of the surface; counted from free AlCl3's Al bonded to 3 Cl; its sort is unchecked against measurements", "r²SCAN": -2.54, "HSE06": -2.62, "PBEsol": -2.55}], "agreement": {"margin": 0.1, "all methods": {"on_each_member's_sign": {"agree": 3, "disagree": 0}, "on_each_pair's_order": {"agree": 2, "disagree": 0, "too_close_to_tell": 1}}, "HSE06 against r²SCAN": {"on_each_member's_sign": {"agree": 3, "disagree": 0}, "on_each_pair's_order": {"agree": 2, "disagree": 0, "too_close_to_tell": 1}, "mean_difference": -0.05, "mean_absolute_difference_as_percent_of_the_mean_size": 2.6, "mean_absolute_difference_in_changes_between_members_as_percent_of_their_mean_size": 4.0}, "PBEsol against r²SCAN": {"on_each_member's_sign": {"agree": 3, "disagree": 0}, "on_each_pair's_order": {"agree": 2, "disagree": 0, "too_close_to_tell": 1}, "mean_difference": -0.0267, "mean_absolute_difference_as_percent_of_the_mean_size": 1.4, "mean_absolute_difference_in_changes_between_members_as_percent_of_their_mean_size": 2.9}}}, {"quantity": "C 1s binding energy from the clean face's vacuum level, in eV", "methods_and_checks": ["Plane-wave PAW DFT in VASP 6.6.1, as the difference of total energies with and without a core hole, corrected on a surface for the hole's periodic images. Each functional takes the same structure, which r²SCAN+rVV10 in our DFT code relaxed, mostly from a learned potential's proposal. Each element's binding energies are tied to one measured line, so the functionals' agreement on their size shows little, and it's their changes between members that test them. The runs have a frozen core, and on our test molecules r²SCAN's 2p shifts of Al, Si, P and S were on average 6 to 7% larger than all-electron PySCF's, by up to 0.6 eV, and some metals' were off by as large a share or more. A small shift whose initial- and final-state parts nearly cancel can be off by a larger one. A member with unlike atoms of an element gives the sort that its note names. Unless the quantity names an element, that atom can be of another element from one member to the next, as the one that binds comes first. Outside metals each face has its own zero, its vacuum level, so a change of binding energy between faces includes that of their potentials, and spectra wouldn't show it as it stands. Members can differ in their site and coverage, and their own records have the known errors."], "members": [{"member": "AlMe3", "note": "1s of C in AlMe3, bonded to 3 H, and to Ga of the surface; its own record has a doubt; its sort is unchecked against measurements", "r²SCAN": 289.26, "HSE06": 289.24, "PBEsol": 289.32}, {"member": "AlMe2Cl", "note": "1s of C in AlMe2Cl, bonded to 3 H and Al; its sort is unchecked against measurements", "r²SCAN": 287.82, "HSE06": 287.84, "PBEsol": 287.9}], "agreement": {"margin": 0.1, "all methods": {"on_each_member's_sign": {"agree": 2, "disagree": 0}, "on_each_pair's_order": {"agree": 1, "disagree": 0}}, "HSE06 against r²SCAN": {"on_each_member's_sign": {"agree": 2, "disagree": 0}, "on_each_pair's_order": {"agree": 1, "disagree": 0}, "mean_difference": 0.0, "mean_absolute_difference_as_percent_of_the_mean_size": 0.0, "mean_absolute_difference_in_changes_between_members_as_percent_of_their_mean_size": 2.8}, "PBEsol against r²SCAN": {"on_each_member's_sign": {"agree": 2, "disagree": 0}, "on_each_pair's_order": {"agree": 1, "disagree": 0}, "mean_difference": 0.07, "mean_absolute_difference_as_percent_of_the_mean_size": 0.0, "mean_absolute_difference_in_changes_between_members_as_percent_of_their_mean_size": 1.4}}}, {"quantity": "shift from the substrate's own line, of a surface atom that the species has changed, in eV", "methods_and_checks": ["Plane-wave PAW DFT in VASP 6.6.1, as the difference of total energies with and without a core hole, corrected on a surface for the hole's periodic images. Each functional takes the same structure, which r²SCAN+rVV10 in our DFT code relaxed, mostly from a learned potential's proposal. Each element's binding energies are tied to one measured line, so the functionals' agreement on their size shows little, and it's their changes between members that test them. The runs have a frozen core, and on our test molecules r²SCAN's 2p shifts of Al, Si, P and S were on average 6 to 7% larger than all-electron PySCF's, by up to 0.6 eV, and some metals' were off by as large a share or more. A small shift whose initial- and final-state parts nearly cancel can be off by a larger one. A member with unlike atoms of an element gives the sort that its note names. Unless the quantity names an element, that atom can be of another element from one member to the next, as the one that binds comes first. Outside metals each face has its own zero, its vacuum level, so a change of binding energy between faces includes that of their potentials, and spectra wouldn't show it as it stands. Members can differ in their site and coverage, and their own records have the known errors."], "members": [{"member": "AlMe3", "note": "2p3/2 of surface Ga bonded to 3 N, and to C of the species; its own record has a doubt; its sort is unchecked against measurements", "r²SCAN": -0.23, "HSE06": -0.23, "PBEsol": -0.22}, {"member": "AlMe2Cl", "note": "2p3/2 of surface Ga bonded to 3 N, and to Cl of the species; its sort is unchecked against measurements", "r²SCAN": 0.84, "HSE06": 0.89, "PBEsol": 0.77}, {"member": "AlCl3", "note": "2p3/2 of surface Ga bonded to 3 N, and to Cl of the species; its sort is unchecked against measurements", "r²SCAN": 0.31, "HSE06": 0.34, "PBEsol": 0.28}], "agreement": {"margin": 0.1, "all methods": {"on_each_member's_sign": {"agree": 3, "disagree": 0}, "on_each_pair's_order": {"agree": 3, "disagree": 0}}, "HSE06 against r²SCAN": {"on_each_member's_sign": {"agree": 3, "disagree": 0}, "on_each_pair's_order": {"agree": 3, "disagree": 0}, "mean_difference": 0.0267, "mean_absolute_difference_as_percent_of_the_mean_size": 5.8, "mean_absolute_difference_in_changes_between_members_as_percent_of_their_mean_size": 4.7}, "PBEsol against r²SCAN": {"on_each_member's_sign": {"agree": 3, "disagree": 0}, "on_each_pair's_order": {"agree": 3, "disagree": 0}, "mean_difference": -0.03, "mean_absolute_difference_as_percent_of_the_mean_size": 8.0, "mean_absolute_difference_in_changes_between_members_as_percent_of_their_mean_size": 7.5}}}, {"quantity": "Cl 2p3/2 binding energy from the clean face's vacuum level, in eV", "methods_and_checks": ["Plane-wave PAW DFT in VASP 6.6.1, as the difference of total energies with and without a core hole, corrected on a surface for the hole's periodic images. Each functional takes the same structure, which r²SCAN+rVV10 in our DFT code relaxed, mostly from a learned potential's proposal. Each element's binding energies are tied to one measured line, so the functionals' agreement on their size shows little, and it's their changes between members that test them. The runs have a frozen core, and on our test molecules r²SCAN's 2p shifts of Al, Si, P and S were on average 6 to 7% larger than all-electron PySCF's, by up to 0.6 eV, and some metals' were off by as large a share or more. A small shift whose initial- and final-state parts nearly cancel can be off by a larger one. A member with unlike atoms of an element gives the sort that its note names. Unless the quantity names an element, that atom can be of another element from one member to the next, as the one that binds comes first. Outside metals each face has its own zero, its vacuum level, so a change of binding energy between faces includes that of their potentials, and spectra wouldn't show it as it stands. Members can differ in their site and coverage, and their own records have the known errors."], "members": [{"member": "AlMe2Cl", "note": "2p3/2 of Cl in AlMe2Cl, bonded to Al, and to Ga of the surface; its sort is unchecked against measurements", "r²SCAN": 204.39, "HSE06": 204.34, "PBEsol": 204.37}, {"member": "AlCl3", "note": "2p3/2 of Cl in AlCl3, bonded to Al, and to Ga of the surface; its sort is unchecked against measurements", "r²SCAN": 204.03, "HSE06": 203.96, "PBEsol": 204.05}], "agreement": {"margin": 0.1, "all methods": {"on_each_member's_sign": {"agree": 2, "disagree": 0}, "on_each_pair's_order": {"agree": 1, "disagree": 0}}, "HSE06 against r²SCAN": {"on_each_member's_sign": {"agree": 2, "disagree": 0}, "on_each_pair's_order": {"agree": 1, "disagree": 0}, "mean_difference": -0.06, "mean_absolute_difference_as_percent_of_the_mean_size": 0.0, "mean_absolute_difference_in_changes_between_members_as_percent_of_their_mean_size": 5.6}, "PBEsol against r²SCAN": {"on_each_member's_sign": {"agree": 2, "disagree": 0}, "on_each_pair's_order": {"agree": 1, "disagree": 0}, "mean_difference": 0.0, "mean_absolute_difference_as_percent_of_the_mean_size": 0.0, "mean_absolute_difference_in_changes_between_members_as_percent_of_their_mean_size": 11.1}}}]}